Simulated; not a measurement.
{"what": "the Si 2p and N 1s XPS lines at a defect", "defect": "a vacancy of O", "place": "0.4 Å into the amorphous Si₃N₄ from interface 2, Si₃N₄ under SiO₂", "stack": "SiO₂ on Si₃N₄", "series": ["XPS lines: the O vacancy in a stack of SiO₂ on Si₃N₄, by its depth at interface 2, Si₃N₄ under SiO₂"], "model": "The clean cell has 264 atoms and is 11.3 × 11.3 Å in the plane. It repeats 14 Å of amorphous Si₃N₄ and 12 Å of amorphous SiO₂, with no vacuum. The two glasses are one small, fully bonded network, of about 2.8 g/cm³ in the nitride and 2.3 in the oxide. 7% of the nitride's atoms are H, which its band edges and permittivity leave out. The cell is one of 48 networks that were annealed by switching bonds under a model of springs, with 11 H atoms on chosen sorts of site. The learned potential PET-MAD relaxed the lowest, and r²SCAN chose among eight for a low energy, a clean gap and a usual density. The cell was aged until 47 anneals and pushes with PET-MAD proposed nothing that r²SCAN put 0.01 eV lower. r²SCAN then relaxed its atoms and its period. A real interface has many local structures, and this is only one.", "method": "XPS binding energies by ΔSCF in VASP 6.6.1, with plane waves to 420 eV and PAW potentials, in the screened hybrid HSE06, the meta-GGA r²SCAN and the GGA PBEsol, each self-consistent. A binding energy is the total energy with one core electron taken from one atom, less the ground state's, with the atoms held. The valence electrons relax about the hole. The hole is spherical and has no spin, and the other core electrons are frozen, so there are no multiplets, spin–orbit splittings, satellites or widths. The structures were relaxed beforehand in our DFT code's HSE06. The runs have the one k-point (¼, ¼, ¼). The electron leaves the cell, and the hole's periodic images are removed by this study's own solution of Komsa and Pasquarello's model, with the layers' calculated optical permittivities. That leaves a lone hole at its nearest interface, with the thick layer on each side going on for ever, and with any layer of under 8.5 Å between them as it is. No layer has free carriers. The defect has the lowest form that a search found near its site, from starts that were built by rule or proposed by learned potentials. It's named as it was built, and its bonds show what it became. Only a few of the added and near atoms have a hole. Most near ones were picked for a bond to an added atom or for the largest change of their potential in our DFT code, so they aren't typical. Each charge has the spin that a search for lower electronic states found in our DFT code, and keeps it with the hole. Of the charges that stayed at the defect, those given are up to three that HSE06 has lowest as the Fermi level crosses the gap of amorphous Si₃N₄, with the one at its top, and the neutral one of a bare O vacancy. None under −4 was tried, and those over +4 only for some impurities and added protons. The defect's own images are removed by that model too, with static permittivities, and its cell is lined up with the clean stack at the far atoms. The PAW files are H, N, O and Si_GW. VASP's warning from BRMIX comes once, as a charged cell's run starts from neutral atoms' densities, and is harmless there. Where mixing didn't settle, a run went on by direct minimisation, and any error from FEXCP is that first try's.", "known_errors": "Against measurements, this study's HSE06 values (r²SCAN's at metals) were off on average by 0.32 eV (28.4%) in 55 shifts of atoms at interfaces or defects (with the right sign in 50 of the 51 of 0.3 eV or more), 0.33 eV (12.1%) in 16 shifts between layers (with the right sign in 16 of the 16 of 0.3 eV or more) and 0.42 eV (42% of a typical shift of 1 eV) in 38 lines counted from another element's or from a metal's Fermi level. Our marks are 25% with nine right signs in ten for each of the first two groups, and 0.5 eV for the third. By those, the first misses. Without GeO₂'s values, whose miss led us to change Ge's PAW file, the first group was 0.29 eV (26.6%) off, and the first misses. 49 more measured values have no calculated one. A measured peak's assignment to a bonding is itself often inferred, and some were measured on another shell, as Ga's and Ge's 3d. Of the shifts in the first two groups, Si's 36 were 0.20 eV (10.8%) off. As a test of the frozen core, HSE06's shifts between gas molecules were set against all-electron ΔSCF in PySCF: Si 2p was, on average over 5 shifts, 0.26 eV (12%) too large; N 1s was, on average over 5 shifts, 0.07 eV (2%) off. In r²SCAN, a cell of twice the area moved six shifts in three clean stacks by up to 0.04 eV (4% of a shift of 1 eV), and a 4 × 4 mesh of k-points by up to 0.01. A shift between two layers includes this model's interface dipole. Its error can only be judged from the band offsets, which have the functional's own error too. In our DFT code's HSE06 its barrier for holes from amorphous Si₃N₄ into amorphous SiO₂, as a mean over its interfaces, is 0.28 eV (11%) under one laboratory's measurement. Over this study's defects the size checks average 0.02, 0.03 and 0.07 eV at charges 0, ±1 and ±2 (about 9, 3 and 6% of the initial-state changes), though far-reaching forms have none. At ±3 and ±4, where few have one, the correction for the defect's images averages 0.4 eV (25%). No higher charge has one, so those are the least sure. ", "notes": ["No value is given where a run didn't converge or gave no result. That is so in HSE06 for Si130 in charge +2.", "No value is given where the hole pulls an empty level under the filled ones, and draws electrons into it, which sudden photoemission need not do. That is so in r²SCAN and PBEsol for Si130 in charge +2."], "conventions": "A shift is positive where the binding energy is higher, and counts from a layer's mean line in the clean stack: Si 2p and N 1s from that of the amorphous Si₃N₄. A mean line is that of the layer's regular inner atoms, with their mean initial state and the mean screening of up to three of them. A shift's initial-state part is that of the core's Kohn–Sham level in the ground state, and its final-state part is the rest, which comes from how the hole is screened. Each binding energy is calculated as a difference from the same line in a gas, and put on an absolute scale by the measured Si 2p at 107.3 eV in SiH₄ (as given in Ozaki, arXiv:1607.05544, 2016) and N 1s at 405.56 eV in NH₃ (as given in Huang, J. Chem. Theory Comput., 20, 7990, 2024). A shift uses no measured value. The valence edge of amorphous Si₃N₄ is its bulk's, at the layer's middle in the clean stack, in each functional's own bands, and a crystal's includes spin–orbit coupling. Its distance from this cell's last filled level is our DFT code's, with r²SCAN's for PBEsol. A measurement from the Fermi level is higher by that level's height over the edge. An IAO charge is an atom's charge in our DFT code's intrinsic atomic orbitals, in HSE06, without the hole. Atoms keep their numbers in the clean stack. A depth counts from the plane that divides two layers, which an interface's own atoms can lie on either side of. Both interfaces are Si₃N₄ under SiO₂. Added atoms follow the last. A change is an atom's binding energy with the defect, less its own in the clean stack. Places in Å count from the defect's centre, with z across the layers. A size check is what a cell of twice the area, relaxed again, would add to a line's initial-state part, going by the potential at that atom in our DFT code's HSE06. The values don't include it.", "mean_lines_of_the_clean_stack": [{"line": "Si 2p", "layer": "amorphous Si₃N₄", "inner_atoms": 32, "of_which_a_hole_counts_in_the_mean": 3, "shift_eV": "the zero", "Si 2p binding energy from the valence edge of amorphous Si₃N₄, eV": {"HSE06": 100.42, "r²SCAN": 100.98, "PBEsol": 101.09}, "standard_deviation_of_their_initial_state_shifts_in_PBEsol_eV": 0.3, "slope_of_the_layer's_initial_state_shifts_along_z_in_PBEsol_eV_per_nm": 0.0, "part of the line that is screening by the other layers, in the continuum model, eV": 0.04}, {"line": "N 1s", "layer": "amorphous Si₃N₄", "inner_atoms": 42, "of_which_a_hole_counts_in_the_mean": 3, "shift_eV": "the zero", "N 1s binding energy from the valence edge of amorphous Si₃N₄, eV": {"HSE06": 395.91, "r²SCAN": 396.47, "PBEsol": 396.85}, "standard_deviation_of_their_initial_state_shifts_in_PBEsol_eV": 0.38, "slope_of_the_layer's_initial_state_shifts_along_z_in_PBEsol_eV_per_nm": 0.0, "part of the line that is screening by the other layers, in the continuum model, eV": 0.05}, {"line": "Si 2p", "layer": "amorphous SiO₂", "inner_atoms": 17, "of_which_a_hole_counts_in_the_mean": 3, "shift_eV": {"HSE06": 1.57, "r²SCAN": 1.61, "PBEsol": 1.51}, "Si 2p binding energy from the valence edge of amorphous Si₃N₄, eV": {"HSE06": 101.99, "r²SCAN": 102.59, "PBEsol": 102.6}, "standard_deviation_of_their_initial_state_shifts_in_PBEsol_eV": 0.21, "slope_of_the_layer's_initial_state_shifts_along_z_in_PBEsol_eV_per_nm": 0.02, "part of the line that is screening by the other layers, in the continuum model, eV": -0.1}], "the_same_atoms_in_the_clean_stack": [{"atom": "Si130", "place": "1.0 Å into the amorphous SiO₂ from interface 2", "bonds_angstrom": {"O215": 1.618, "O250": 1.619, "O216": 1.63, "O198": 1.638}, "iao_charge": 1.83, "Si 2p shift, eV": {"HSE06": 1.44, "r²SCAN": 1.49, "PBEsol": 1.38}, "parts_of_PBEsol's_shift_eV": {"initial_state": 0.59, "final_state": 0.79}}, {"atom": "Si132", "place": "1.4 Å into the amorphous Si₃N₄ from interface 2", "bonds_angstrom": {"O250": 1.617, "N57": 1.733, "N29": 1.738, "N22": 1.787}, "iao_charge": 1.58, "Si 2p shift, eV": {"HSE06": 0.75, "r²SCAN": 0.77, "PBEsol": 0.72}, "parts_of_PBEsol's_shift_eV": {"initial_state": 0.49, "final_state": 0.23}}, {"atom": "N24", "place": "3.1 Å into the amorphous Si₃N₄ from interface 2", "bonds_angstrom": {"Si140": 1.733, "Si165": 1.766, "Si177": 1.793}, "bond_angles_degrees": [107, 125, 127], "iao_charge": -1.1, "N 1s shift, eV": {"HSE06": 0.27, "r²SCAN": 0.26, "PBEsol": 0.26}, "parts_of_PBEsol's_shift_eV": {"initial_state": 0.26, "final_state": 0.0}}], "with_the_defect": [{"charge": "+2", "net_spin_moment_mu_B": 0, "Fermi levels at which our DFT code's HSE06 has it lowest of the charges that stayed at the defect, in eV over the valence edge of amorphous Si₃N₄ where that layer comes nearest, in a gap of 4.44 eV": [0.0, 0.61], "place": "0.4 Å into the amorphous Si₃N₄ from interface 2", "new_bonds_angstrom": {"N24–Si132": 2.03}, "atoms_with_a_hole": [{"atom": "Si130", "which": "2.2 Å from the defect's centre", "place": "1.5 Å into the amorphous SiO₂ from interface 2", "bonds_angstrom": {"O215": 1.556, "O198": 1.559, "O216": 1.564}, "bond_angles_degrees": [112, 123, 125], "iao_charge": 1.9, "size_check_eV": 0.01}, {"atom": "Si132", "which": "2.7 Å from the defect's centre", "place": "2.1 Å into the amorphous Si₃N₄ from interface 2", "bonds_angstrom": {"N22": 1.706, "N29": 1.737, "N57": 1.769, "N24": 2.026}, "iao_charge": 1.48, "Si 2p shift, eV": {"HSE06": 2.05, "r²SCAN": 1.97, "PBEsol": 1.85}, "parts_of_PBEsol's_shift_eV": {"initial_state": 1.93, "final_state": -0.08}, "change_eV": {"HSE06": 1.29, "r²SCAN": 1.21, "PBEsol": 1.14}, "parts_of_PBEsol's_change_eV": {"initial_state": 1.45, "final_state": -0.31}, "size_check_eV": 0.02}, {"atom": "N24", "which": "4.6 Å from the defect's centre", "place": "3.0 Å into the amorphous Si₃N₄ from interface 2", "bonds_angstrom": {"Si140": 1.792, "Si165": 1.898, "Si177": 1.93, "Si132": 2.026}, "iao_charge": -1.01, "N 1s shift, eV": {"HSE06": 2.24, "r²SCAN": 2.17, "PBEsol": 2.05}, "parts_of_PBEsol's_shift_eV": {"initial_state": 2.42, "final_state": -0.37}, "change_eV": {"HSE06": 1.96, "r²SCAN": 1.91, "PBEsol": 1.8}, "parts_of_PBEsol's_change_eV": {"initial_state": 2.16, "final_state": -0.36}, "size_check_eV": 0.06}], "near_atoms_angstrom": {"Si130": [-0.91, -0.76, -1.85], "O198": [-1.94, -1.1, -0.73], "N29": [1.75, 1.92, 0.17], "Si132": [1.61, 1.28, 1.79], "N51": [-1.73, -0.55, 2.04], "O215": [0.32, -1.62, -2.24], "N57": [2.2, -0.38, 1.74], "O221": [-0.55, 2.83, -0.4], "O216": [-1.01, 0.54, -2.73], "N37": [-0.66, -2.75, 0.93], "Si119": [-2.78, -1.07, 0.78], "N22": [0.24, 1.33, 2.8], "Si157": [-1.51, 1.09, 2.66], "Si117": [-0.9, -1.99, 2.47], "Si124": [-2.09, 2.71, -0.1], "N8": [-2.32, 2.07, 1.5], "Si149": [0.96, 3.26, -0.64], "N24": [3.42, 1.63, 2.63]}, "PBEsol's initial-state changes of the near atoms' lines, with no hole, eV": {"Si130 2p": 2.44, "O198 1s": 2.44, "N29 1s": 1.32, "Si132 2p": 1.45, "N51 1s": 1.19, "O215 1s": 2.27, "N57 1s": 1.0, "O221 1s": 0.9, "O216 1s": 2.37, "N37 1s": 1.01, "Si119 2p": 1.49, "N22 1s": 0.94, "Si157 2p": 1.1, "Si117 2p": 0.88, "Si124 2p": 0.89, "N8 1s": 0.92, "Si149 2p": 0.95}}, {"charge": "0", "net_spin_moment_mu_B": 0, "Fermi levels at which our DFT code's HSE06 has it lowest of the charges that stayed at the defect, in eV over the valence edge of amorphous Si₃N₄ where that layer comes nearest, in a gap of 4.44 eV": [0.62, 4.44], "place": "0.4 Å into the amorphous Si₃N₄ from interface 2", "atoms_with_a_hole": [{"atom": "Si130", "which": "1.3 Å from the defect's centre", "place": "0.8 Å into the amorphous SiO₂ from interface 2", "bonds_angstrom": {"O215": 1.646, "O198": 1.65, "O216": 1.654}, "bond_angles_degrees": [100, 107, 113], "iao_charge": 1.41, "Si 2p shift, eV": {"HSE06": 0.7, "r²SCAN": 0.68, "PBEsol": 0.67}, "parts_of_PBEsol's_shift_eV": {"initial_state": 0.62, "final_state": 0.05}, "change_eV": {"HSE06": -0.74, "r²SCAN": -0.81, "PBEsol": -0.71}, "parts_of_PBEsol's_change_eV": {"initial_state": 0.03, "final_state": -0.74}, "size_check_eV": -0.02}, {"atom": "Si132", "which": "1.4 Å from the defect's centre", "place": "1.3 Å into the amorphous Si₃N₄ from interface 2", "bonds_angstrom": {"N57": 1.761, "N29": 1.764, "N22": 1.843}, "bond_angles_degrees": [99, 109, 113], "iao_charge": 1.08, "Si 2p shift, eV": {"HSE06": 0.31, "r²SCAN": 0.25, "PBEsol": 0.3}, "parts_of_PBEsol's_shift_eV": {"initial_state": 0.56, "final_state": -0.26}, "change_eV": {"HSE06": -0.44, "r²SCAN": -0.51, "PBEsol": -0.42}, "parts_of_PBEsol's_change_eV": {"initial_state": 0.07, "final_state": -0.49}, "size_check_eV": 0.0}, {"atom": "N24", "which": "4.9 Å from the defect's centre", "place": "3.1 Å into the amorphous Si₃N₄ from interface 2", "bonds_angstrom": {"Si140": 1.731, "Si165": 1.765, "Si177": 1.795}, "bond_angles_degrees": [108, 125, 126], "iao_charge": -1.1, "N 1s shift, eV": {"HSE06": 0.25, "r²SCAN": 0.24, "PBEsol": 0.23}, "parts_of_PBEsol's_shift_eV": {"initial_state": 0.25, "final_state": -0.02}, "change_eV": {"HSE06": -0.03, "r²SCAN": -0.03, "PBEsol": -0.03}, "parts_of_PBEsol's_change_eV": {"initial_state": -0.01, "final_state": -0.02}, "size_check_eV": 0.0}], "near_atoms_angstrom": {"Si130": [-0.5, -0.43, -1.12], "Si132": [0.88, 0.61, 0.9], "O198": [-1.95, -1.03, -0.63], "O215": [0.41, -1.51, -1.95], "N29": [1.65, 1.9, -0.02], "O216": [-0.81, 0.67, -2.31], "N57": [2.13, -0.43, 1.58], "N22": [0.11, 1.19, 2.47], "N51": [-1.9, -0.62, 2.09], "O221": [-0.63, 2.93, -0.37], "N37": [-0.71, -2.8, 0.95], "Si119": [-2.87, -1.07, 0.74], "Si157": [-1.64, 1.03, 2.59], "Si117": [-0.99, -2.02, 2.46], "Si149": [0.88, 3.3, -0.7], "N8": [-2.42, 2.06, 1.47], "Si124": [-2.18, 2.74, -0.11], "N24": [3.73, 1.62, 2.69]}, "PBEsol's initial-state changes of the near atoms' lines, with no hole, eV": {"Si130 2p": 0.03, "Si132 2p": 0.07, "O198 1s": 0.04, "O215 1s": 0.08, "N29 1s": 0.13, "O216 1s": 0.01, "N57 1s": 0.13, "N22 1s": 0.0, "N51 1s": 0.04, "O221 1s": 0.07, "N37 1s": 0.06, "Si119 2p": 0.03, "Si157 2p": -0.06, "Si117 2p": 0.03, "Si149 2p": 0.0, "N8 1s": 0.02, "Si124 2p": -0.01}}], "agreement_of_the_functionals_on_the_changes": {"margin": 0.1, "all methods": {"on_each_atom's_sign": {"agree": 4, "disagree": 0, "too_close_to_tell": 1}, "on_each_pair's_order": {"agree": 10, "disagree": 0}}, "r²SCAN against HSE06": {"on_each_atom's_sign": {"agree": 4, "disagree": 0, "too_close_to_tell": 1}, "on_each_pair's_order": {"agree": 10, "disagree": 0}, "mean_difference": -0.054, "mean_absolute_difference_as_percent_of_the_mean_size": 6.1, "mean_absolute_difference_in_changes_between_atoms_as_percent_of_their_mean_size": 2.5}, "PBEsol against HSE06": {"on_each_atom's_sign": {"agree": 4, "disagree": 0, "too_close_to_tell": 1}, "on_each_pair's_order": {"agree": 10, "disagree": 0}, "mean_difference": -0.052, "mean_absolute_difference_as_percent_of_the_mean_size": 8.1, "mean_absolute_difference_in_changes_between_atoms_as_percent_of_their_mean_size": 7.7}}, "median minutes for one hole on 32 CPUs, with each functional starting from the last one's orbitals": {"PBEsol": 3.3, "r²SCAN": 4.0, "HSE06": 16.7}, "run_times": ["single points of the ground state in VASP, in PBEsol, then r²SCAN, then HSE06, 3 runs (263 to 264 atoms): 1,991 to 3,114 s each on 32 vCPUs (AMD EPYC, Intel Xeon).", "single points with a core hole in VASP, in PBEsol, then r²SCAN, then HSE06, 18 runs (263 to 264 atoms): 855 to 4,635 s each on 32 vCPUs (AMD EPYC, Intel Xeon).", "single points with a core hole in VASP, in PBEsol, then r²SCAN, 2 runs (263 atoms): 394 to 1,146 s each on 32 vCPUs (AMD EPYC)."]}